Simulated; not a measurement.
{"formula": "CaCrO(PO4)", "space_group": "C2/c", "property": "magnetic ordering temperature, exchange couplings and magnons", "method": {"name": "r²SCAN+U (U = 1 eV on Cr) fit to collinear orders' energies, with a classical Monte Carlo", "program": "The DFT code and UppASD 6.0.2", "known_error": "On oxides and fluorides with a U it was mostly too low, and came within a quarter of the measured ordering temperature for 7 of 9 in our first test but only 1 of 11 in a second, where it gave 0.1 to 2 times the measured one, and it was far too high for a ferromagnetic iodide."}, "notes": ["The couplings are from the energies of collinear orders, with the relaxed crystal held. 16 runs were made, in cells of up to 32 atoms. The k-meshes have 24 to 48 points.", "The magnons are from linear spin-wave theory without anisotropy.", "The Curie–Weiss temperature is much rougher than an ordering temperature, and can have the wrong sign where couplings compete.", "A coupling's neighbours are the number of such pairs that an atom of its first site has, on average.", "With the same couplings, quantum spins S would have mean-field and Curie–Weiss temperatures (S + 1)/S times as large as these classical ones.", "With a U the couplings and magnons may still be too strong. Classical spins order too low, which can hide that in the temperature.", "The remaining notes are on the crystal's structure and ground state.", "In our tests on oxides, the gap in r²SCAN with a U missed measured ones by 0.5 eV on average, and was about as often too wide as too narrow.", "r²SCAN+U can choose the wrong magnetic order, or give one to a crystal that really has none."], "values": {"neel_temperature_K": 39, "mean_field_temperature_K": 149, "curie_weiss_temperature_K": -145, "model_keeps_the_order": true, "magnon_bandwidth_meV": 26, "fastest_magnon_speed_km_per_s": 13, "slowest_magnon_speed_km_per_s": 1.9, "mean_spins_with_what_they_induce_μB": {"Cr": 3.0}, "chief_couplings": [{"pair": "Cr–Cr", "distance_Å": 3.47, "neighbours": 2, "spins": "opposed", "J_meV": -19.0}, {"pair": "Cr–Cr", "distance_Å": 5.42, "neighbours": 2, "spins": "opposed", "J_meV": -0.12}, {"pair": "Cr–Cr", "distance_Å": 5.68, "neighbours": 4, "spins": "parallel", "J_meV": 0.4}, {"pair": "Cr–Cr", "distance_Å": 6.06, "neighbours": 2, "spins": "opposed", "J_meV": 0.1}, {"pair": "Cr–Cr", "distance_Å": 6.94, "neighbours": 2, "spins": "parallel", "J_meV": -0.5}]}, "structure": {"cell": {"a": 6.556, "b": 8.622, "c": 6.942, "beta": 113.75}, "sites": [["Ca", "4e", 0, 0.3284, 0.25], ["Cr", "4a", 0, 0, 0], ["P", "4e", 0, 0.6813, 0.25], ["O", "4e", 0, 0.0785, 0.25], ["O", "8f", 0.1035, 0.2164, 0.6292], ["O", "8f", 0.1741, 0.4265, 0.9106]], "relaxed_in": "r²SCAN+U (U = 1 eV on Cr)", "starting_structure": "a calculated one from the Alexandria database"}, "ground_state": {"method": "r²SCAN+U", "program": "dft", "energy_above_hull_meV_per_atom": 65, "magnetic_order": "antiferromagnetic"}, "notes_on_the_results": {"notes": ["They are fitted to E = −Σ J e·e over pairs of unit vectors, so a positive J favours parallel spins. There are 7 couplings, out to 6.9 Å, which take in those of longer bonds. Of the couplings, 2 are too small to tell from none, and taken as none. The fit misses the energies by 0.06 meV per spin, where those energies span 39 meV per spin.", "All of one atom's couplings add up to: Cr +38.6 meV. In such a sum each counts as positive where it favours this order. In the model, parallel spins lie 38 meV per spin above this order, with the structure held.", "In the model this order is stable against every small turn, so no spiral, canting or other order lies lower."]}, "run_times": {"this_property": ["r²SCAN+U single point, 14 runs (32 atoms, spin-polarised): from 9 s (24 k-points) to 19 s (30 k-points) on 16 vCPUs (AMD EPYC), summing to 3.2 min.", "r²SCAN+U single point, 2 runs (16 atoms, 48 k-points, spin-polarised): 17 s each on 4 vCPUs (AMD EPYC).", "UppASD, classical Heisenberg Monte Carlo temperature scan with the model's ground state and spin waves (4 spins and 24 couplings per cell, supercells of some thousands of spins): 35 s on 16 vCPUs (AMD EPYC).", "Together these used 62 vCPU-minutes."]}}